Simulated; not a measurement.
{"material": "amorphous SiO₂/largely crystalline HfO₂ with an oxide layer of 50% Mo and 50% Ta", "family": "dipole layers between amorphous silica and largely crystalline hafnia", "design": {"dopant": "Mo", "codopant": "Ta", "share": 50}, "added_cations_1e14_per_cm2": {"Mo": 3.63, "Ta": 3.63}, "method": "Learned potentials made this structure. NEP89 quenched the two films, and PET-MAD relaxed them, and then, with every mass set to 25 u, melted the middle of the stack at 5000 K, held it at 3200 K for 4.5 ps, cooled it to 1400 K in 9 ps and then to 100 K, and relaxed it. r²SCAN at 500 eV (PAW, Γ point, dipole correction) then relaxed it for up to 12 steps, towards 0.12 eV/Å. Atoms tagged 0 stayed where the potentials put them, and those tagged 2 moved as one body. The undoped stacks' and crystalline oxides' values were calculated beforehand in the DFT code, with the same PAW files. A threshold shift is the vacuum step of a blank, which is the same stack with a layer of HfO₂, less this stack's.", "check_against_measurements": "This method missed its check: for six elements, differences between mean shifts were 0.32 V off, where 0.25 was allowed and predicting no change gives 0.44. That supports a large change's direction, and not its size. The other quantities are unchecked. No measured shift was compared for Mo.", "limits": "There is no silicon channel, gate metal or fixed charge, and the layer was put at the interface by hand. The potentials have no explicit long-range electrostatics. PET-MAD's energies favour large dipoles more than r²SCAN's do, so it probably exaggerates differences between layers. The slab's free faces can set its gap. The melt's height is fixed by an assumed volume for each oxide, which the added thickness mostly repeats.", "note": "This is one small glass. Its step scatters from glass to glass by 0.6 to 1.2 V, depending on the layer, so only the mean of many is a prediction. A state's shares are as the DFT code divides it among the atoms, and another division would give other shares.", "zero_of_the_shifts": "The blank only adds HfO₂ to HfO₂, which should shift nothing, yet its vacuum step lies 0.26 ± 0.05 V from that of the stack with no layer, for an unknown cause. So the zero of these shifts is unsure by about that much, and those from the blank were mostly more negative than the measured ones.", "threshold_shift_of_all_cells_V": {"mean": -0.344, "standard_error": 0.074, "cells": 125, "mean_from_the_stack_with_no_layer": -0.078}, "r2SCAN": {"vacuum_step_hafnia_less_silica_eV": -0.826, "slab_gap_eV": 2.504, "highest_filled_state_shares": {"O": 0.95, "Si": 0.0, "Hf": 0.04, "Ta": 0.0, "Mo": 0.0}, "lowest_empty_state_shares": {"O": 0.34, "Si": 0.0, "Hf": 0.02, "Ta": 0.03, "Mo": 0.6}, "threshold_shift_V": -0.675, "largest_force_left_eV_per_angstrom": 0.083, "dopants": {"Mo": {"effective_coordination_number": 4.12, "oxygen_bond_angstrom": 1.79, "share_of_its_oxygens_on_Si": 0.12, "share_of_its_oxygens_on_Hf": 0.35}, "Ta": {"effective_coordination_number": 4.75, "oxygen_bond_angstrom": 1.926, "share_of_its_oxygens_on_Si": 0.21, "share_of_its_oxygens_on_Hf": 0.37}}, "Si_O_Si_bridges": 45, "oxygens_on_one_Si": 6, "O_O_bonds": 0}, "structure_from_the_learned_potentials": {"cell_angstrom": [10.5, 10.5, 30.0], "elements": "O Si O O O O Si O O O Si O O O Si O O Si O Si O Si O O O Si O Si Si O Si Si O O O O Si O O O O O Si O O O O O Si Si Si Si O O O O O O O O Si O O Si Si Si O O Si O Si O O Hf O Hf Hf Hf Hf O Hf O Hf Hf O O Hf O Hf O Hf O Hf O O Hf O O O Hf O Hf O O O O O O O O O O Hf O O O O O O O O O O O Hf Hf Hf O Hf O O Hf O O O O Hf O Hf O Hf O O O O O Ta O O O O O O O O Mo O O O O Mo O Mo Ta O O O O O O Ta Mo O Ta", "tags": "010100001001101001000101011101000010001111011110110101011011111010010011112211221221121212112222111112212221122121222111122212211112121112222121111111111111111111111111111111", "positions_angstrom": [[2.121, 7.28, 5.09], [6.476, 8.375, 9.805], [10.264, 1.556, 7.826], [7.56, 2.574, 12.271], [2.691, 8.242, 7.58], [8.355, 8.876, 6.645], [4.831, 10.38, 5.974], [0.05, 10.174, 5.865], [2.358, 6.375, 15.818], [6.27, 8.581, 8.213], [0.687, 0.964, 6.602], [2.007, 9.437, 11.686], [1.086, 2.185, 9.909], [10.127, 7.461, 5.462], [1.361, 8.008, 11.333], [0.096, 8.623, 7.877], [5.405, 4.219, 6.24], [5.275, 5.57, 10.072], [1.073, 3.748, 7.43], [0.381, 2.865, 8.585], [3.674, 9.359, 5.396], [10.17, 4.611, 10.76], [3.021, 3.514, 5.567], [8.044, 8.127, 10.204], [0.8, 4.905, 5.107], [3.949, 3.774, 13.762], [5.044, 3.151, 12.754], [2.631, 0.163, 12.514], [0.868, 6.426, 5.674], [9.66, 1.006, 11.628], [1.425, 3.586, 5.855], [3.498, 0.993, 8.197], [4.831, 1.484, 5.5], [4.603, 10.494, 7.567], [5.826, 9.706, 10.462], [6.742, 6.724, 6.483], [9.913, 8.779, 6.415], [4.023, 2.496, 7.799], [3.557, 0.66, 9.753], [10.295, 3.424, 11.878], [5.66, 9.804, 14.882], [6.239, 4.437, 10.76], [6.857, 8.356, 6.727], [2.211, 6.901, 12.176], [4.692, 5.122, 14.39], [9.829, 3.92, 9.312], [3.789, 5.329, 10.647], [1.055, 6.288, 7.293], [2.504, 5.399, 11.619], [6.158, 3.036, 11.595], [1.317, 7.613, 8.183], [8.829, 7.396, 11.44], [0.813, 2.128, 5.452], [1.219, 5.089, 10.683], [2.126, 0.716, 7.344], [7.565, 10.455, 12.925], [1.689, 1.462, 12.317], [6.137, 9.443, 5.731], [10.286, 8.056, 11.679], [1.52, 7.6, 9.77], [4.884, 0.489, 10.696], [9.125, 5.8, 11.131], [0.357, 9.824, 14.238], [5.452, 5.758, 6.854], [8.474, 1.309, 12.726], [3.242, 7.932, 6.062], [4.287, 6.706, 6.247], [5.712, 7.088, 10.443], [4.372, 2.923, 6.256], [5.309, 5.519, 8.46], [0.451, 1.994, 11.418], [7.919, 7.695, 12.768], [4.371, 4.527, 21.08], [7.632, 5.967, 19.523], [2.501, 3.4, 22.888], [4.252, 4.814, 23.374], [4.427, 5.487, 19.111], [9.506, 2.984, 20.795], [4.251, 10.061, 23.388], [6.006, 5.926, 23.094], [5.711, 8.253, 20.788], [9.5, 3.396, 22.892], [0.751, 4.812, 23.374], [2.398, 8.565, 20.737], [1.995, 7.366, 18.809], [2.501, 0.674, 23.092], [9.482, 8.325, 20.883], [4.25, 8.687, 24.86], [0.586, 0.525, 19.217], [7.748, 3.439, 24.847], [4.253, 0.607, 19.659], [5.893, 6.907, 19.27], [9.502, 2.145, 24.476], [2.501, 8.648, 22.904], [4.248, 3.442, 24.845], [0.752, 10.06, 23.388], [7.641, 10.217, 17.715], [7.571, 7.322, 21.037], [9.316, 3.571, 16.344], [0.771, 5.802, 19.769], [5.96, 1.738, 19.266], [7.753, 4.812, 23.378], [0.751, 6.246, 24.905], [7.902, 9.808, 21.194], [4.252, 1.003, 24.904], [5.999, 3.402, 22.89], [5.999, 8.649, 22.904], [0.73, 4.446, 21.298], [7.859, 4.549, 21.129], [0.752, 1.002, 24.906], [0.754, 3.44, 24.845], [9.499, 6.676, 19.695], [2.502, 7.393, 24.484], [3.918, 7.218, 20.609], [7.757, 6.246, 24.908], [9.501, 0.669, 23.097], [6.004, 0.674, 23.094], [2.481, 4.723, 19.385], [8.027, 7.306, 17.778], [7.704, 2.02, 21.122], [0.866, 7.281, 21.169], [9.503, 5.924, 23.09], [9.5, 8.645, 22.903], [4.252, 6.247, 24.904], [6.047, 3.163, 20.773], [7.75, 10.059, 23.39], [6.002, 2.15, 24.475], [9.857, 4.138, 19.124], [2.594, 3.188, 20.734], [0.908, 1.98, 20.65], [0.616, 9.838, 21.154], [2.502, 2.15, 24.474], [4.12, 9.746, 21.298], [2.5, 5.926, 23.089], [2.454, 10.068, 19.282], [4.241, 1.953, 21.17], [7.51, 0.504, 19.605], [7.752, 1.001, 24.91], [9.503, 7.392, 24.484], [0.752, 8.687, 24.86], [6.003, 7.395, 24.485], [8.466, 9.186, 15.34], [7.747, 8.686, 24.861], [4.093, 4.083, 17.436], [9.141, 1.565, 14.201], [4.658, 6.625, 17.097], [3.866, 9.945, 15.543], [3.644, 2.83, 14.996], [0.495, 5.738, 17.627], [4.191, 0.37, 12.141], [2.675, 8.906, 16.653], [5.781, 9.706, 19.445], [3.903, 0.875, 16.745], [3.931, 7.975, 14.652], [6.173, 4.446, 19.169], [0.153, 3.872, 17.326], [6.43, 7.262, 14.967], [1.349, 1.574, 15.384], [1.617, 3.969, 16.236], [2.852, 10.414, 14.111], [10.436, 0.628, 15.229], [9.298, 1.461, 19.335], [1.6, 7.387, 16.975], [8.832, 8.879, 17.337], [10.266, 0.054, 16.968], [5.749, 1.843, 10.573], [0.038, 7.985, 16.445], [9.78, 9.276, 19.052], [3.162, 2.179, 18.909], [0.989, 2.269, 17.874], [7.226, 8.961, 14.062], [4.801, 6.645, 15.361], [2.72, 4.371, 12.86], [3.009, 2.737, 16.916]]}, "structure_after_r2SCAN": {"cell_angstrom": [10.5, 10.5, 30.0], "elements": "O Si O O O O Si O O O Si O O O Si O O Si O Si O Si O O O Si O Si Si O Si Si O O O O Si O O O O O Si O O O O O Si Si Si Si O O O O O O O O Si O O Si Si Si O O Si O Si O O Hf O Hf Hf Hf Hf O Hf O Hf Hf O O Hf O Hf O Hf O Hf O O Hf O O O Hf O Hf O O O O O O O O O O Hf O O O O O O O O O O O Hf Hf Hf O Hf O O Hf O O O O Hf O Hf O Hf O O O O O Ta O O O O O O O O Mo O O O O Mo O Mo Ta O O O O O O Ta Mo O Ta", "tags": "010100001001101001000101011101000010001111011110110101011011111010010011112211221221121212112222111112212221122121222111122212211112121112222121111111111111111111111111111111", "positions_angstrom": [[2.121, 7.28, 5.09], [6.502, 8.395, 9.8], [10.264, 1.556, 7.826], [7.591, 2.602, 12.145], [2.691, 8.242, 7.58], [8.355, 8.876, 6.645], [4.831, 10.38, 5.974], [0.05, 10.174, 5.865], [2.376, 6.51, 15.62], [6.27, 8.581, 8.213], [0.687, 0.964, 6.602], [2.067, 9.434, 11.701], [1.125, 2.208, 9.884], [10.127, 7.461, 5.462], [1.382, 8.028, 11.334], [0.096, 8.623, 7.877], [5.405, 4.219, 6.24], [5.29, 5.602, 10.064], [1.073, 3.748, 7.43], [0.381, 2.865, 8.585], [3.674, 9.359, 5.396], [10.189, 4.627, 10.731], [3.021, 3.514, 5.567], [8.075, 8.145, 10.163], [0.8, 4.905, 5.107], [3.974, 3.838, 13.679], [5.083, 3.191, 12.704], [2.662, 0.19, 12.505], [0.868, 6.426, 5.674], [9.69, 1.036, 11.553], [1.425, 3.586, 5.855], [3.498, 0.993, 8.197], [4.831, 1.484, 5.5], [4.603, 10.494, 7.567], [5.856, 9.729, 10.449], [6.742, 6.724, 6.483], [9.913, 8.779, 6.415], [4.023, 2.496, 7.799], [3.554, 0.643, 9.747], [10.342, 3.453, 11.859], [5.726, 9.902, 14.867], [6.265, 4.468, 10.714], [6.857, 8.356, 6.727], [2.188, 6.884, 12.164], [4.653, 5.241, 14.233], [9.814, 3.904, 9.306], [3.805, 5.372, 10.628], [1.055, 6.288, 7.293], [2.5, 5.403, 11.57], [6.169, 3.061, 11.526], [1.317, 7.613, 8.183], [8.858, 7.428, 11.411], [0.813, 2.128, 5.452], [1.238, 5.093, 10.602], [2.126, 0.716, 7.344], [7.559, 10.486, 12.792], [1.724, 1.481, 12.269], [6.137, 9.443, 5.731], [10.304, 8.106, 11.656], [1.533, 7.622, 9.767], [4.896, 0.5, 10.673], [9.168, 5.836, 11.097], [0.42, 9.94, 14.091], [5.452, 5.758, 6.854], [8.475, 1.33, 12.62], [3.242, 7.932, 6.062], [4.287, 6.706, 6.247], [5.739, 7.111, 10.439], [4.372, 2.923, 6.256], [5.309, 5.519, 8.46], [0.485, 2.022, 11.388], [7.932, 7.71, 12.718], [4.329, 4.684, 20.92], [7.585, 6.126, 19.355], [2.461, 3.55, 22.708], [4.212, 4.965, 23.194], [4.379, 5.692, 18.994], [9.464, 3.131, 20.618], [4.211, 10.212, 23.207], [5.966, 6.077, 22.914], [5.705, 8.439, 20.608], [9.46, 3.547, 22.712], [0.711, 4.962, 23.194], [2.38, 8.718, 20.565], [2.032, 7.477, 18.641], [2.461, 0.825, 22.911], [9.453, 8.452, 20.715], [4.21, 8.838, 24.679], [0.566, 0.67, 19.06], [7.707, 3.589, 24.666], [4.222, 0.768, 19.465], [5.864, 7.097, 19.093], [9.462, 2.296, 24.296], [2.46, 8.798, 22.724], [4.208, 3.593, 24.665], [0.712, 10.21, 23.207], [7.676, 10.344, 17.554], [7.542, 7.466, 20.865], [9.322, 3.752, 16.118], [0.749, 5.956, 19.603], [5.924, 1.91, 19.075], [7.713, 4.962, 23.197], [0.711, 6.396, 24.725], [7.849, 9.942, 20.991], [4.212, 1.154, 24.724], [5.958, 3.552, 22.71], [5.959, 8.8, 22.724], [0.672, 4.597, 21.116], [7.826, 4.69, 20.945], [0.712, 1.152, 24.726], [0.714, 3.591, 24.664], [9.465, 6.782, 19.55], [2.462, 7.543, 24.303], [3.909, 7.377, 20.469], [7.717, 6.396, 24.727], [9.461, 0.819, 22.916], [5.963, 0.825, 22.913], [2.445, 4.872, 19.237], [8.037, 7.44, 17.606], [7.659, 2.166, 20.939], [0.846, 7.435, 20.983], [9.463, 6.075, 22.909], [9.459, 8.796, 22.722], [4.211, 6.398, 24.723], [6.003, 3.315, 20.595], [7.71, 10.21, 23.209], [5.962, 2.3, 24.294], [9.818, 4.251, 18.909], [2.553, 3.336, 20.575], [0.873, 2.137, 20.48], [0.588, 9.991, 20.985], [2.462, 2.301, 24.293], [4.098, 9.906, 21.111], [2.46, 6.077, 22.909], [2.428, 10.219, 19.113], [4.21, 2.104, 20.993], [7.466, 0.668, 19.419], [7.712, 1.151, 24.729], [9.463, 7.543, 24.303], [0.712, 8.838, 24.679], [5.963, 7.546, 24.305], [8.513, 9.306, 15.194], [7.707, 8.837, 24.68], [4.045, 4.264, 17.292], [9.108, 1.622, 14.097], [4.612, 6.793, 16.967], [3.929, 10.065, 15.514], [3.692, 2.895, 14.92], [0.491, 5.893, 17.449], [4.224, 0.382, 12.125], [2.712, 9.013, 16.557], [5.746, 9.874, 19.241], [3.912, 0.996, 16.711], [3.975, 8.125, 14.511], [6.111, 4.629, 19.009], [0.133, 4.034, 17.135], [6.424, 7.331, 14.872], [1.317, 1.738, 15.205], [1.617, 4.116, 16.064], [2.886, 10.537, 14.109], [10.452, 0.728, 15.086], [9.277, 1.58, 19.182], [1.614, 7.496, 16.806], [8.867, 9.004, 17.187], [10.306, 0.178, 16.832], [5.726, 1.871, 10.515], [0.071, 8.126, 16.268], [9.829, 9.358, 18.882], [3.119, 2.354, 18.764], [0.964, 2.427, 17.699], [7.229, 9.019, 13.977], [4.768, 6.755, 15.234], [2.711, 4.339, 12.774], [2.988, 2.898, 16.797]]}, "run_times": ["melt and quench of 2 cells with the learned potential PET-MAD, 64 runs (174 atoms): 3,138 to 5,772 s each on 4 vCPUs (AMD EPYC, Intel Xeon).", "r²SCAN relaxation, 128 runs (174 atoms): 139 to 947 s each on 16 vCPUs (AMD EPYC, Intel Xeon).", "HSE06 single point, 4 runs (174 atoms): 534 to 1,585 s each on 16 vCPUs (AMD EPYC, Intel Xeon)."]}